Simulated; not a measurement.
{"formula": "TlSe2Cl6", "space_group": "C2/c", "property": "magnetic ground state among collinear orders", "method": {"name": "r²SCAN+rVV10", "program": "dft", "known_error": "On oxides and halides that come out as metals without a U in our tests, it told rightly whether a magnet has a net moment or is an antiferromagnet in 25 of 44, and gave moments to 32 of 38 that have no magnetic order. Its competing phases and elements may have used any of our builds. Put on one zero, their energies agreed within 0.13 meV per atom in nine of ten, but about one magnetic run in fifty ended in another state."}, "notes": ["The moments are spins alone, and a site's is that within a sphere whose radius is about 0.4 of its atom's shortest bond.", "A label such as Cl1 counts that element's sites, in the structure's order.", "The values with spin–orbit coupling rest on a further run, with no atom moved and the spins started along c. All the others leave it out.", "Without a U, r²SCAN+rVV10 can turn an insulating oxide or halide with moments into a metal.", "r²SCAN+rVV10 can give a metal moments that are too large, or that the real one lacks, and can choose the wrong order."], "caution": "Some of these results are doubtful; see the notes after them.", "values": {"magnetic_order": "ferromagnetic", "kind_of_order_is_decided_in_this_method": false, "net_moment_μB_per_formula_unit": 1.0, "magnetisation_T": 0.043, "site_moments_μB": {"Se": 0.15, "Cl1": 0.04, "Cl2": 0.06, "Cl3": 0.05}, "spin_polarisation_at_fermi_level_percent": -96, "whole_band_gap_of_the_insulating_spin_eV": 2.33, "with_spin_orbit": {"net_spin_moment_μB_per_formula_unit": 1.0}, "without_it_on_the_same_k_points": {"net_spin_moment_μB_per_formula_unit": 1.0}, "list_of_orders": [{"order": "parallel spins", "energy_meV_per_magnetic_atom": 0}, {"order": "no moments", "energy_meV_per_magnetic_atom": 29}]}, "structure": {"cell": {"a": 13.934, "b": 10.719, "c": 7.189, "beta": 92.62}, "sites": [["Tl", "4e", 0, 0.1349, 0.25], ["Se", "8f", 0.2667, 0.1592, 0.772], ["Cl", "8f", 0.1512, 0.0741, 0.5664], ["Cl", "8f", 0.125, 0.2602, 0.9635], ["Cl", "8f", 0.1098, 0.4026, 0.3891]], "relaxed_in": "r²SCAN+rVV10", "starting_structure": "a calculated one from the Alexandria database"}, "ground_state": {"method": "r²SCAN+rVV10", "program": "dft", "energy_above_hull_meV_per_atom": 126}, "notes_on_the_results": {"notes": ["By their coarse meshes of k-points, the list's energies can be several meV off.", "The polarisation is averaged over about 0.1 eV, and is negative since it favours the minority spin.", "The crystal's relaxation moved far from the starting structure.", "The magnetic order is undecided, since a rougher run with opposed spins, which are slight within the atomic spheres, ended near or below parallel spins and wasn't followed up. The values are for the lowest of the other states.", "No state is clearly lower than this one, of those found from seven collinear starts. The list's distances and energies, per Se, are from rougher runs with fewer k-points, on the structure relaxed from parallel spins. With the two compared states relaxed and with the full k-points, the best other state lies 21 meV per Se higher. Most of the moment lies outside the spheres of the atoms that count as magnetic, so these energies aren't couplings between those atoms' spins. One rougher run, whose opposed spins are slight within the atomic spheres, ended 0.4 meV per Se below parallel spins, and isn't counted among the other states. So parallel spins may lead by less or not at all.", "It is a half-metal, with its gap in the majority spin."]}}